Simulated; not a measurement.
{"formula": "Na3Ca3InP4", "space_group": "P6_3mc", "property": "band gap", "method": {"name": "HSE06, without phonons or spin–orbit coupling, but for the values that name the coupling", "program": "dft", "known_error": "In our tests on 150 semiconductors to which it gave 1 to 4 eV, HSE06 missed the measured gap by 0.3 eV on average, and was up to about 1 eV too narrow in ionic ones."}, "values": {"band_gap_eV": 1.66, "gap_type": "direct", "valence_top_at": "Γ", "conduction_bottom_at": "Γ", "least_direct_gap_eV": 1.66, "band_gap_with_spin_orbit_eV": 1.66}, "structure": {"cell": {"a": 9.354, "c": 7.103}, "sites": [["Na", "6c", 0.1364, 0.8636, 0], ["Ca", "6c", 0.472, 0.528, 0.3372], ["In", "2b", "1/3", "2/3", 0.7171], ["P", "2b", "1/3", "2/3", 0.0799], ["P", "6c", 0.1862, 0.8138, 0.5988]], "relaxed_in": "r²SCAN", "starting_structure": "a measured one from the Crystallography Open Database"}, "ground_state": {"method": "r²SCAN", "program": "dft", "energy_above_hull_meV_per_atom": 5, "band_gap_eV": 1.3, "magnetic_order": "none"}, "notes_on_the_results": {"notes": ["Spin–orbit coupling doesn't change the gap in r²SCAN on this structure, and so is taken not to change HSE06's."]}, "run_times": {"this_property": ["HSE06 single point with band energies (22 atoms, 36 k-points, bands at 1 k-point): 48 s on 32 vCPUs (AMD EPYC).", "r²SCAN+SOC single point with band energies (22 atoms, 36 k-points, with a search for the band edges over many further k-points): 1.8 min on 16 vCPUs (AMD EPYC).", "Together these used 54 vCPU-minutes.", "Of these, the runs added for a study of the band edges with spin–orbit coupling (methods run: r²SCAN+SOC) used 28 vCPU-minutes.", "A calculation may also rest on runs that weren't added for it."]}}